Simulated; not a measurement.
{"formula": "MnFe3Co4", "space_group": "Im-3m", "property": "vacancy", "of": {"defect": "Mn vacancy", "ends_as": "Co on Mn's site beside a vacancy of Co", "charge": 0}, "method": {"name": "r²SCAN supercell, relaxed in a fixed cell", "program": "dft", "known_error": "In 25 pure metals the vacancy's energy was 0.3 eV from the measured one on average and up to 1.1 eV off; no alloy or metallic compound was checked, and of magnetic compounds only two oxides, whose O vacancies were 0.3 and 0.9 eV too high."}, "notes": ["It is in a ferromagnetic supercell of 64 atoms that repeats every 9.9 Å.", "In the compound the chemical potential of Mn is at most its element's, and wherever it is lower, the vacancy costs less by as much.", "The remaining notes are on the crystal's structure and ground state.", "r²SCAN can give a metal moments that are too large, or that the real one lacks, and can choose the wrong order."], "caution": "Some of these results are doubtful; see the notes after them.", "structure": {"cell": {"a": 5.688}, "sites": [["Mn", "2a", 0, 0, 0], ["Fe", "6b", 0, 0.5, 0.5], ["Co", "8c", 0.25, 0.25, 0.25]], "relaxed_in": "r²SCAN", "starting_structure": "a calculated one, made by putting other elements into a structure from the Materials Project or the Crystallography Open Database and relaxing it with the learned potential PET-OMat"}, "values": {"formation_energy_with_its_atom_put_in_its_element_eV": 2.75, "the_same_with_no_atom_moved_eV": 3.68, "element_as": "antiferromagnetic δ-Mn (space group Im-3m, lower in r²SCAN than its usual form)", "change_of_net_moment_muB": -1.7}, "ground_state": {"method": "r²SCAN", "program": "dft", "energy_above_hull_meV_per_atom": 0, "magnetic_order": "ferromagnetic"}, "notes_on_the_results": {"notes": ["The energy with no atom moved is rough, since it adds the gain by relaxing as found on the relaxation's coarser k-points.", "Relaxing moves the nearest atoms: 8 Co by 0.04 to 2.43 Å inwards; 6 Fe by under 0.01 Å on average. One Co atom moves into the empty site and leaves its own, so the defect is an antisite beside a vacancy of Co. The distances that shorten by 0.4 Å or more, to under 3.6 Å, are 3 Co–Co from 2.84 to 2.40 Å, 3 Co–Co from 4.02 to 2.43 Å, 1 Co–Co from 4.93 to 2.45 Å and 3 Co–Fe from 4.72 to 2.88 Å.", "The final run's finer k-points raised the vacancy's energy by 0.15 eV, which is included. A learned potential (PET-OMat) gave DFT its first guess. It also pushed the atoms around this vacancy to look for other minima, and the lowest that it reached in that way led DFT to the form that counts. Such a search can miss a still lower one. Also relaxed: the same site from its first guess, 0.83 eV higher (its largest move is Co's 0.05 Å). That comparison is only on the relaxation's coarser k-points."]}, "run_times": {"this_property": ["The learned potential PET-OMat, relaxations of a supercell with a vacancy (63 atoms, 1 defect position): 32 s on 16 vCPUs (AMD EPYC).", "r²SCAN relaxation in a fixed cell, 3 runs (3×3×3 k-mesh, spin-polarised, 4 steps): from 38 s to 3.3 min (both of those: 63 atoms) on 16 vCPUs (Intel Xeon), summing to 5.5 min.", "r²SCAN single point (8 atoms, 12×12×12 k-mesh, spin-polarised): 14 s on 4 vCPUs (AMD EPYC).", "r²SCAN single point (8 atoms, 6×6×6 k-mesh, spin-polarised): 11 s on 4 vCPUs (Intel Xeon).", "r²SCAN single point, 2 runs (63 atoms, spin-polarised): 91 s (3×3×3 k-mesh) and 6.7 min (6×6×6 k-mesh) on 16 vCPUs (Intel Xeon).", "Together these used 3.8 vCPU-hours.", "Its runs, timed or not, include those on the perfect crystal, but not any shared ones behind its element's energy."]}}